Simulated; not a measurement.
{"formula": "UB4", "space_group": "P4/mbm", "property": "relaxed structure and ground state", "method": {"name": "r²SCAN-L", "program": "VASP 6.6.1", "in_general": "The crystal is relaxed with density functional theory in VASP, a plane-wave PAW code, using r²SCAN-L, a meta-GGA functional that takes the density's Laplacian in place of the orbitals' kinetic energy, with spin. DFT starts from a learned potential's guess (PET-MAD or PET-OMat) where that lies near the starting structure, and from the starting structure too where the guess goes far. A few collinear magnetic orders are tried wherever a moment survives, and the relaxation keeps the starting symmetry unless such an order lowers it. All this is at 0 K, for perfectly ordered crystals, without zero-point energy, spin–orbit coupling, a Hubbard U or long-range dispersion forces. VASP gives the energies, forces and stresses, and our own optimiser moves the atoms and the cell, with the stress corrected for the finite cutoff. With moments it converges badly in VASP at these settings. In our tests on 16 small magnets a tenth of its runs failed, and only four crystals had a result after four or more hours on 16 CPUs. Four elements that it doesn't take here converged in it to energies that seem too low by over 0.1 eV per atom, and a compound could do the same.", "caveats": ["Spin–orbit coupling, which is left out, splits the 5f bands of uranium, and DFT can miss strong correlation in them, so the real states at the Fermi level may be quite different.", "In our tests this functional took one or more elements, which it isn't run on, to energies that seem too low by over 0.1 eV per atom. A compound could do the same."]}, "notes": ["Uranium has no stable isotope, so this crystal is radioactive."], "structure": {"cell": {"a": 7.031, "c": 3.963}, "sites": [["U", "4g", 0.1897, 0.6897, 0], ["B", "4e", 0, 0, 0.1998], ["B", "4h", 0.4128, 0.9128, 0.5], ["B", "8j", 0.038, 0.1789, 0.5]], "relaxed_in": "r²SCAN-L", "starting_structure": "a measured one from the Crystallography Open Database", "before_relaxation": {"space_group": "P4/mbm", "cell": {"a": 7.08, "c": 3.978}, "sites": [["U", "4g", 0.19, 0.69, 0], ["B", "4e", 0, 0, 0.213], ["B", "4h", 0.414, 0.914, 0.5], ["B", "8j", 0.042, 0.174, 0.5]]}}, "values": {"volume_Å3_per_atom": 9.8, "density_g_per_cm3": 9.54, "formation_energy_eV_per_atom": -0.516, "band_gap_eV": 0.0, "magnetic_order": "none"}, "measured": ["Measured at an unlisted temperature: a = 7.080 Å and c = 3.978 Å (Blum and Bertaut, Acta Crystallographica, 1954; COD 1008113). The relaxed volume is 1.8% smaller. In the measured cell, the relaxed fractional coordinates put every atom within 0.06 Å of its measured place."], "notes_on_the_results": {"notes": ["Relaxed UB₄: space group P4/mbm, 20 atoms in the primitive cell, 9.80 Å³ per atom, 9.54 g/cm³", "Neighbours: U has 18 B at 2.68 to 2.97 Å and 5 U (4 at 3.62 and 1 at 3.77 Å). B1 has 5 B (1 at 1.58 and 4 at 1.75 Å) and 4 U at 2.68 Å. B2 has 3 B (2 at 1.68 and 1 at 1.73 Å) and 6 U (4 at 2.87 and 2 at 2.97 Å). B3 has 5 B (1 at 1.68, 2 at 1.75 and 2 at 1.82 Å) and 4 U (2 at 2.71 and 2 at 2.76 Å).", "Formation energy: −0.516 eV per atom, from α-U (space group Cmcm) and α-rhombohedral B (space group R-3m).", "Magnetism: no moments survive from a start with parallel spins.", "Band gap (r²SCAN-L): none, so it is a metal. The density of states at the Fermi level, averaged over about 0.1 eV, is 0.69 per eV per atom. Spin–orbit coupling, which is left out, splits the 5f bands of uranium, and DFT can miss strong correlation in them, so the real states at the Fermi level may be quite different."]}, "run_times": {"this_calculation": ["VASP, r²SCAN-L single point (20 atoms, 24 k-points, spin-polarised, light settings): 3.6 min on 4 vCPUs (AMD EPYC).", "VASP, r²SCAN-L single point (20 atoms, 224 k-points): 4.1 min on 16 vCPUs (AMD EPYC).", "The learned potential PET-OMat, finite-difference Hessian to precondition DFT's relaxation (20 atoms): 9 s on 4 vCPUs (Intel Xeon).", "VASP, r²SCAN-L relaxation (20 atoms, 108 k-points, 3 steps): 5.6 min on 16 vCPUs (AMD EPYC).", "VASP, r²SCAN-L single point with band energies (20 atoms, 216 k-points, bands at 74 k-points): 5.6 min on 16 vCPUs (AMD EPYC).", "Together these used 4.3 vCPU-hours."]}}